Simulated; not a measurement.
{"formula": "MgAg2Zn3", "space_group": "C2/m", "property": "relaxed structure and formation energy", "method": {"name": "r²SCAN", "program": "dft", "known_error": "On alloys and other crystals with few anions or none in our tests, it missed measured formation enthalpies by 0.05 eV per atom and volumes by 1.5% on average. Its competing phases and elements may have used any of our builds. Put on one zero, their energies agreed within 0.13 meV per atom in nine of ten, but about one magnetic run in fifty ended in another state."}, "notes": ["A learned potential took the relaxation's first steps, and DFT finished it. No distortion of lower symmetry was looked for, except any that an order of spins or orbitals brings, so the crystal may be unstable against one.", "The hull is built from a list of measured and predicted phases of these elements, in the same method. Most of those were relaxed by a learned potential and then loosely by DFT, which in a few left the potential's cell as it was.", "In our tests the cohesive energies of 22 transition metals missed by 0.4 eV per atom on average, and a compound carries its elements' errors in proportion.", "The states at the Fermi level are averaged over about 0.1 eV.", "A label such as Ag1 counts that element's sites, in the structure's order.", "The formation energy is relative to hcp Mg, fcc Ag and hcp Zn.", "Our list of phases has no other structure of this formula, so none was compared."], "structure": {"cell": {"a": 12.143, "b": 3.869, "c": 9.051, "beta": 116.48}, "sites": [["Mg", "4i", 0.1302, 0, 0.133], ["Ag", "4i", 0.2879, 0, 0.6249], ["Ag", "4i", 0.4501, 0, 0.1263], ["Zn", "4i", 0.0379, 0, 0.3802], ["Zn", "4i", 0.2027, 0, 0.8676], ["Zn", "4i", 0.3826, 0, 0.3851]], "relaxed_in": "r²SCAN", "before_relaxation": {"source": "a calculated one from the Alexandria database", "space_group": "C2/m", "cell": {"a": 11.859, "b": 3.993, "c": 9.238, "beta": 115.08}, "sites": [["Mg", "4i", 0.1304, 0, 0.134], ["Ag", "4i", 0.289, 0, 0.6252], ["Ag", "4i", 0.449, 0, 0.1232], ["Zn", "4i", 0.0381, 0, 0.3804], ["Zn", "4i", 0.202, 0, 0.867], ["Zn", "4i", 0.3828, 0, 0.3841]]}}, "values": {"formation_energy_eV_per_atom": -0.065, "energy_above_hull_meV_per_atom": 48, "cohesive_energy_eV_per_atom": 2.04, "band_gap_eV": 0.0, "states_at_fermi_level_per_eV_per_atom": 0.23, "unenhanced_sommerfeld_coefficient_mJ_per_K2_per_mol_of_atoms": 0.55, "density_g_per_cm3": 7.61, "volume_Å3_per_atom": 15.86, "magnetic_order": "none", "dimensions_of_bonding": 3, "is_polar": false, "nearest_neighbours_Å": {"Zn–Zn": 2.68, "Ag–Zn": 2.7, "Mg–Ag": 2.76}, "neighbours": {"Mg": "6 Ag (2 at 2.76, 2 at 2.86 and 2 at 2.90 Å), 5 Zn at 2.81 to 2.92 Å and 1 Mg at 3.00 Å [cuboctahedron]", "Ag1": "2 Mg at 2.76 Å, 3 Ag (2 at 2.80 and 1 at 2.97 Å) and 7 Zn at 2.81 to 2.88 Å [cuboctahedron]", "Ag2": "6 Zn at 2.70 to 2.87 Å, 4 Mg (2 at 2.86 and 2 at 2.90 Å) and 2 Ag at 2.97 and 3.03 Å [cuboctahedron]", "Zn1": "6 Zn (3 at 2.71, 2 at 2.72 and 1 at 2.78 Å), 5 Ag (2 at 2.82, 1 at 2.85 and 2 at 2.88 Å) and 1 Mg at 2.92 Å [cuboctahedron]", "Zn2": "4 Ag (2 at 2.70, 1 at 2.82 and 1 at 2.87 Å), 5 Zn (1 at 2.78, 2 at 2.82 and 2 at 2.89 Å) and 3 Mg (2 at 2.81 and 1 at 2.90 Å) [cuboctahedron]", "Zn3": "7 Zn at 2.68 to 2.82 Å, 4 Ag (3 at 2.81 and 1 at 2.87 Å) and 1 Mg at 2.89 Å [cuboctahedron]"}, "lowest_mixture_of_other_formulas": [{"formula": "Ag6Zn7", "space_group": "R-3m", "share_of_atoms": 0.5, "formation_energy_eV_per_atom": -0.052, "structure_is_from": "Alexandria"}, {"formula": "Mg2AgZn3", "space_group": "R-3m", "share_of_atoms": 0.385, "formation_energy_eV_per_atom": -0.176, "structure_is_from": "Alexandria"}, {"formula": "MgAgZn", "space_group": "Imma", "share_of_atoms": 0.115, "formation_energy_eV_per_atom": -0.17, "structure_is_by_analogy": true}], "energy_above_that_mixture_meV_per_atom": 48}, "notes_on_the_results": {"notes": ["No lower state came from starting with parallel spins."]}, "run_times": {"relaxation_and_ground_state": ["The learned potential PET-MAD, first guess at the structure, which DFT may not use (12 atoms): 13 s on 4 vCPUs (Intel Xeon).", "r²SCAN single point, 2 runs (12 atoms): 11 s (200 k-points, light settings) and 16 s (54 k-points, spin-polarised) on 4 vCPUs.", "r²SCAN single point, 3 runs (12 atoms): from 6 s to 21 s (both of those: 200 k-points, spin-polarised, light settings) on 16 vCPUs, summing to 40 s.", "r²SCAN relaxation, 2 runs (12 atoms): 16 s (240 k-points, 9 steps) and 1.8 min (525 k-points, 11 steps) on 16 vCPUs.", "r²SCAN single point with band energies (12 atoms, 240 k-points, bands at 314 k-points): 54 s on 16 vCPUs (Intel Xeon).", "Together these used 61 vCPU-minutes."]}}